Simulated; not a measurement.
{"formula": "K3TiBr7", "space_group": "Cm", "property": "effective masses", "method": {"name": "r²SCAN+rVV10 without spin–orbit coupling or phonons, as the bare bands' conductivity masses, averaged over each edge's carriers at 300 K", "program": "The DFT code and BoltzTraP2 26.3.1"}, "notes": ["A carrier's mass is the harmonic mean over directions.", "The distance to the next band is the least at one k-point, among the states within 0.1 eV of the edge.", "A density-of-states mass gives the effective density of states at 300 K, and can lie under the conductivity mass where a band isn't parabolic.", "Values are capped at 50 mₑ. A heavier mass is only rough, and the interpolation's noise can make it far too light.", "Coordinates of k are in the reciprocal axes of the conventional cell.", "The remaining notes are on the crystal's structure and ground state.", "The gap of a halide in r²SCAN+rVV10 is typically 25 to 35% too narrow, by our tests."], "caution": "Some of these results are doubtful; see the notes after them.", "values": {"electron_mass_mₑ": 7.5, "electron_masses_by_direction_mₑ": {"along b": 6.4, "along [10−1]": 7.7, "at 13° from [101]": 8.8}, "electron_density_of_states_mass_mₑ": 6.4, "effective_density_of_conduction_states_at_300_K_per_cm3": 4.1e+20, "conduction_bottom_at": "Γ", "distance_to_the_next_conduction_band_eV": 0.0, "hole_mass_mₑ": 1.6, "hole_masses_by_direction_mₑ": {"along [101]": 0.56, "at 13° from [10−1]": 26, "along b": "over 50"}, "hole_density_of_states_mass_mₑ": 7.5, "effective_density_of_valence_states_at_300_K_per_cm3": 5.2e+20, "valence_top_at": "zone-boundary point k = (0, 1, 0)", "distance_to_the_next_valence_band_eV": 0.39}, "structure": {"cell": {"a": 9.113, "b": 10.915, "c": 7.376, "beta": 102.07}, "sites": [["K", "2a", 0, 0, 0], ["K", "4b", -0.0068, 0.2767, 0.5227], ["Ti", "2a", 0.4928, 0, 0.0246], ["Br", "2a", 0.3337, 0, 0.2715], ["Br", "2a", 0.6481, 0, 0.7774], ["Br", "2a", 0.9844, 0, 0.5408], ["Br", "4b", 0.1617, 0.3371, 0.1943], ["Br", "4b", 0.3233, 0.1634, 0.8537]], "relaxed_in": "r²SCAN+rVV10", "starting_structure": "a calculated one from the Alexandria database"}, "ground_state": {"method": "r²SCAN+rVV10", "program": "dft", "energy_above_hull_meV_per_atom": 79, "magnetic_order": "none"}, "notes_on_the_results": {"notes": ["Holes, whose edge lies at the zone-boundary point k = (0, 1, 0): 0.56 mₑ along [101], 26.2 at 13° from [10−1] and 330 along b, with a harmonic mean of 1.63. Their density-of-states mass, with all bands and valleys, is 7.52 mₑ. At the edge's own wavevector, the next band lies 0.53 eV lower. Among the states within 0.1 eV of the edge, that vertical distance falls to about 0.39 eV.", "The gap of these bands, 1.17 eV, is well under HSE06's with spin–orbit coupling, 1.97, so their edges may be other states than the real ones, or have other shapes.", "The remaining notes are on the crystal's structure and ground state.", "The crystal's relaxation moved far from the starting structure."], "on_the_method": {"known_error": "We have no test on bands as narrow as its electrons', whose masses depend strongly on the functional, and whose real carriers often hop as small polarons."}}, "run_times": {"this_property": ["r²SCAN+rVV10 single point with band energies, 5 runs (11 atoms, 32 k-points): from 7 s (bands at 52 k-points) to 47 s (bands at 320 k-points) on 16 vCPUs, summing to 2.0 min.", "BoltzTraP2, band interpolation and Boltzmann transport (11 atoms, 5 bands, 577 irreducible k-points): 10 s on 4 vCPUs (Intel Xeon).", "Together these used 33 vCPU-minutes."]}}